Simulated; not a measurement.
{"formula": "Rb2MnSiS4", "space_group": "Fddd", "property": "Bader charges", "method": {"name": "r²SCAN+rVV10, with Bader's analysis of the density", "program": "our DFT code", "known_error": "In our tests on over 100 crystals, our DFT code's and VASP's mean charges of an element differed by 0.01 e in the median, and by about 0.3 e at most, in perchlorates, where our DFT code's match a calculation with all the electrons."}, "notes": ["A Bader charge is not an oxidation state: in a salt it's usually smaller, and in an alloy it also counts how the atoms share the space.", "Our own script averages the atoms' charges, and gives any maximum of the density on a bond between two like atoms of a non-metal or metalloid to those atoms.", "The remaining notes are on the crystal's structure and ground state.", "Without a U, the gap in r²SCAN+rVV10 of a compound with moments on an open d shell can be several times too narrow.", "r²SCAN+rVV10 can choose the wrong magnetic order, or give one to a crystal that really has none."], "structure": {"origin_choice": 2, "cell": {"a": 5.865, "b": 13.186, "c": 22.777}, "sites": [["Rb", "16g", 0.125, 0.125, 0.4447], ["Mn", "8a", 0.125, 0.125, 0.125], ["Si", "8b", 0.125, 0.125, 0.625], ["S", "32h", 0.0901, 0.2821, 0.9284]], "relaxed_in": "r²SCAN+rVV10", "starting_structure": "a calculated one, made by putting other elements into a structure from the Materials Project or the Crystallography Open Database and relaxing it with the learned potential PET-OMat"}, "values": {"mean_charges_e": {"Rb": 0.84, "Mn": 1.17, "Si": 2.67, "S": -1.38}, "mean_basin_volumes_Å3": {"Rb": 28.6, "Mn": 14.3, "Si": 5.7, "S": 35.8}}, "ground_state": {"method": "r²SCAN+rVV10", "program": "our DFT code", "energy_above_hull_meV_per_atom": 1, "magnetic_order": "antiferromagnetic"}, "run_times": {"this_property": ["Our DFT code, r²SCAN+rVV10 single point with Bader charges (32 atoms, 60 k-points, spin-polarised): 1.8 min on 16 vCPUs (Intel Xeon)."]}}